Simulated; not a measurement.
{"formula": "Ce3Ga3Ge2O10S3", "space_group": "C2", "property": "relaxed structure and ground state", "method": {"name": "r²SCAN", "program": "dft", "in_general": "The crystal is relaxed with density functional theory in a plane-wave PAW code, using r²SCAN, a meta-GGA functional, with spin. DFT starts from a learned potential's guess (PET-MAD or PET-OMat) where that lies near the starting structure, and from the starting structure too where the guess goes far. A few collinear magnetic orders are tried wherever a moment survives, and the relaxation keeps the starting symmetry unless such an order lowers it. All this is at 0 K, for perfectly ordered crystals, without zero-point energy, spin–orbit coupling, a Hubbard U or long-range dispersion forces.", "caveats": ["The starting structure is from Yan et al., Dalton Transactions, 2025, doi:10.1039/d5dt01100k."]}, "notes": ["r²SCAN leaves the 4f electron of trivalent Ce at the Fermi level, which can make an insulator a metal. A partly filled 4f shell has several states in r²SCAN, and a calculation can end in one that is up to 0.1 eV per atom above the lowest."], "caution": "Some of these results are doubtful; see the notes after them.", "structure": {"cell": {"a": 22.955, "b": 10.11, "c": 14.842, "beta": 130.25}, "sites": [["Ce", "4c", 0.0085, 0, 0.1332], ["Ce", "4c", 0.0139, 0.0047, 0.639], ["Ce", "4c", 0.1777, 0.4421, 0.8019], ["Ce", "4c", 0.1798, 0.4254, 0.3051], ["Ce", "4c", 0.1895, 0.4665, 0.5643], ["Ce", "4c", 0.1928, 0.4664, 0.0674], ["Ga", "2a", 0, 0.4446, 0], ["Ga", "2b", 0, 0.4416, 0.5], ["Ga", "4c", 0.0003, 0.4436, 0.2487], ["Ga", "4c", 0.0938, 0.7283, 0.5925], ["Ga", "4c", 0.0941, 0.7288, 0.3429], ["Ga", "4c", 0.0955, 0.7275, 0.0964], ["Ga", "4c", 0.0952, 0.7277, 0.8473], ["Ge", "4c", 0.1658, 0.1326, 0.4107], ["Ge", "4c", 0.1667, 0.1334, 0.6713], ["Ge", "4c", 0.1666, 0.1352, 0.1737], ["Ge", "4c", 0.1669, 0.1355, 0.9094], ["O", "2a", 0, 0.8078, 0], ["O", "2b", 0, 0.8125, 0.5], ["O", "4c", 0.0009, 0.8102, 0.7522], ["O", "4c", 0.0781, 0.0579, 0.3414], ["O", "4c", 0.0794, 0.0607, 0.5579], ["O", "4c", 0.0805, 0.0567, 0.068], ["O", "4c", 0.0815, 0.0588, 0.8514], ["O", "4c", 0.0873, 0.5451, 0.5848], ["O", "4c", 0.0878, 0.545, 0.8411], ["O", "4c", 0.0888, 0.5447, 0.0901], ["O", "4c", 0.0886, 0.5454, 0.3371], ["O", "4c", 0.163, 0.1106, 0.7867], ["O", "4c", 0.1704, 0.2991, 0.4438], ["O", "4c", 0.1718, 0.1554, 0.2977], ["O", "4c", 0.1716, 0.3013, 0.1498], ["O", "4c", 0.1731, 0.3026, 0.661], ["O", "4c", 0.1729, 0.3041, 0.9336], ["O", "4c", 0.2461, 0.0367, 0.512], ["O", "4c", 0.248, 0.0419, 0.7281], ["O", "4c", 0.2478, 0.0428, 0.233], ["O", "4c", 0.2485, 0.0455, 0.0157], ["S", "4c", 0.0081, 0.3158, 0.1323], ["S", "4c", 0.0097, 0.3175, 0.6356], ["S", "4c", 0.1537, 0.8087, 0.2788], ["S", "4c", 0.1552, 0.7939, 0.7801], ["S", "4c", 0.16, 0.7824, 0.5341], ["S", "4c", 0.1638, 0.7797, 0.0399]], "relaxed_in": "r²SCAN", "starting_structure": "a measured one, from a paper's table", "before_relaxation": {"space_group": "P-62c", "cell": {"a": 10.099, "c": 7.474}, "sites": [["Ce", "6h", 0.0232, 0.3805, 0.25], ["Ga", "6g", 0.8097, 0, 0], ["Ge", "4f", "1/3", "2/3", 0.0131], ["O", "2c", "1/3", "2/3", 0.25], ["O", "6g", 0.177, 0, 0], ["O", "12i", 0.1599, 0.5038, 0.5337], ["S", "6h", 0.014, 0.6902, 0.25]]}}, "values": {"volume_Å3_per_atom": 15.65, "density_g_per_cm3": 5.21, "formation_energy_eV_per_atom": -2.361, "cohesive_energy_eV_per_atom": 5.48, "band_gap_eV": 0.77, "least_direct_gap_eV": 0.77, "magnetic_order": "ferromagnetic", "net_spin_moment_μB_per_formula_unit": 3.0, "largest_atomic_spin_moment_μB": 0.94}, "notes_on_the_results": {"notes": ["Relaxed Ce₃Ga₃Ge₂O₁₀S₃: space group C2, 84 atoms in the primitive cell, 15.65 Å³ per atom, 5.21 g/cm³", "The crystal began in space group P-62c with 42 atoms in the primitive cell, and lost some of that symmetry.", "Neighbours: Ce1 and Ce3 have 6 O at 2.30 to 2.69 Å and 2 S at 3.19 to 3.23 Å [1 more O at 3.26 to 3.36 Å]. Ce2, Ce4 and Ce6 have 7 O at 2.30 to 2.92 Å and 2 S at 3.16 to 3.27 Å [more S from 3.79 Å]. Ce5 has 7 O (6 at 2.29 to 2.70 and 1 at 3.09 Å) and 2 S at 3.18 and 3.23 Å [1 more S at 3.80 Å]. Ga1, Ga2, Ga3, Ga4, Ga5, Ga6 and Ga7 have 2 O at 1.85 to 1.86 Å (111 to 114° apart) and 2 S at 2.25 to 2.27 Å [GaO₂S₂ tetrahedron, angles 105 to 114°]. Ge1, Ge2, Ge3 and Ge4 have 4 O at 1.73 to 1.78 Å [GeO₄, with angles of 97 to 117°]. O1, O2, O3, O8, O9, O10 and O11 have 2 Ga at 1.85 to 1.86 Å (125 to 128° apart) and 2 Ce at 2.66 to 2.73 Å. O4, O5, O6, O7, O13, O15, O16, O17, O18, O19, O20 and O21 have 1 Ge at 1.73 to 1.74 Å and 2 Ce at 2.29 to 2.55 Å. O12 has 2 Ge at 1.78 Å (164° apart) and 2 Ce at 2.82 and 2.92 Å. O14 has 2 Ge at 1.78 Å (165° apart) and 2 Ce at 2.73 and 3.09 Å. S1, S2, S3, S4, S5 and S6 have 2 Ga at 2.25 to 2.27 Å (109 to 113° apart) and 2 Ce at 3.16 to 3.27 Å. The shortest Ga–Ga distance is 3.29 Å, Ce–Ge 3.43 Å, Ge–Ge 3.53 Å, Ce–Ga 3.62 Å and Ce–Ce 3.71 Å.", "Formation energy: −2.361 eV per atom, from fcc Ce (space group Fm-3m), α-Ga (space group Cmce), Ge (space group Fd-3m), O₂ molecules and orthorhombic S₈ (space group Fddd).", "Magnetism: undecided, since no other order was obtained on this structure. The results here are for the one that reached it, which is ferromagnetic, with a net moment of 3.00 μB per formula unit (μ₀M = 0.106 T). The moments within atomic spheres, whose radii are about 0.4 of each atom's shortest bond and so grow with it, are Ce1 0.93, Ce2 0.94, Ce4 0.94, Ce3 0.94, Ce5 0.93, Ce6 0.93 μB.", "This is the lowest state found from 18 collinear starts. On the structure to which parallel spins first relaxed, rougher runs with fewer k-points give the states these energies in meV per Ce, by the share of Ce–Ce pairs that are opposed: half at 3.74 Å, 2/3 at 5.25 Å and none at 5.83 Å, −166; half at 3.74 Å, none at 5.25 Å and none at 5.83 Å, −165; half at 3.74 Å, 2/3 at 5.25 Å and 2/3 at 5.83 Å, −165; 2/3 at 3.74 Å, 2/3 at 5.25 Å and 2/3 at 5.83 Å, −143; all at 3.74 Å, 2/3 at 5.25 Å and 2/3 at 5.83 Å, −77; parallel, 0. With each relaxed and with the full k-points, the lowest of them no longer lies lower. The list leaves out further states, from −112 up.", "Parallel spins gain 166 meV per Ce by a distortion that changes the crystal's symmetry, to which an opposed start led. Much of that gain may come from another filling of the f orbitals, and not from the atoms' moves. No other order was obtained there, so none is compared with it.", "The list is from before parallel spins gained 166 meV per Ce, so its differences hold much of that gain, and aren't couplings of the spins.", "Band gap (r²SCAN): 0.77 eV, direct, at a point near k = (0.83, 0, 0). Both edges belong to the majority spin. The valence bands are as high at a point near k = (0.77, 0, −0.21), to within 0.01 eV. Here k is in the reciprocal axes of the conventional cell."]}, "run_times": {"this_calculation": ["The learned potential PET-MAD, first guess at the structure, which DFT may not use (42 atoms): 15 s on 4 vCPUs (AMD EPYC).", "r²SCAN single point, 22 runs (spin-polarised): from 56 s (42 atoms, 36 k-points, light settings) to 36 min (84 atoms, 18 k-points, light settings) on 16 vCPUs, summing to 3.5 h.", "r²SCAN single point (42 atoms, 36 k-points, light settings): 99 s on 4 vCPUs (AMD EPYC).", "r²SCAN single point (84 atoms, 36 k-points, spin-polarised): 65 min on 32 vCPUs (AMD EPYC).", "r²SCAN relaxation, 4 runs (42 atoms, spin-polarised): from 5.7 min (36 k-points, 8 steps) to 15 min (80 k-points, 9 steps) on 16 vCPUs, summing to 39 min.", "r²SCAN relaxation (84 atoms, 3×3×3 k-mesh, spin-polarised, 21 steps): 5.8 h on 32 vCPUs (AMD EPYC).", "r²SCAN relaxation, with its SCF unconverged (84 atoms, 3×3×3 k-mesh, spin-polarised): 30 min on 16 vCPUs (AMD EPYC).", "r²SCAN single point, with its SCF unconverged (84 atoms, 36 k-points, spin-polarised): 1.7 h on 16 vCPUs (Intel Xeon).", "r²SCAN single point with band energies, with its SCF unconverged, 7 runs (84 atoms, 36 k-points, spin-polarised): from 56 min to 97 min (both of those: bands at 48 k-points) on 16 vCPUs, summing to 8.9 h.", "r²SCAN single point with band energies, 4 runs (84 atoms, 36 k-points, spin-polarised): from 57 min (bands at 11 k-points) to 1.7 h (bands at 30 k-points) on 32 vCPUs, summing to 4.8 h.", "Together these used 619 vCPU-hours."]}}